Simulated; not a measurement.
{"formula": "SrGa2S4", "space_group": "Cccm", "property": "surface energy and band edges", "of": {"face": "(0 1 1)", "termination": "2 S, with Ga at 1.12 Å beneath it as cut"}, "method": {"name": "r²SCAN on a slab, with HSE06 for the band edges that are marked so", "program": "dft", "known_error": "In our tests on ten faces, ionisation energies were on average 0.4 eV off in HSE06 and 0.8 in r²SCAN, and up to 1.1 and 1.7 too low (MgO), and seven faces' affinities 0.3 and 0.4 eV off on average, and up to 0.9 and 1.2; the surface energy is untested."}, "notes": ["The cut breaks 8.9 Sr–S (3.12 to 3.16 Å) bonds per nm², for the two new faces together.", "The slab is bare and stoichiometric. A learned potential (PET-OMat) chose its cut and starting positions, from which r²SCAN relaxed it, with its middle held. A reconstruction may have been missed.", "The remaining notes are on the crystal's structure and ground state.", "A real form can lie above another if it is made at high pressure or temperature. DFT can also misrank two forms, as r²SCAN puts rutile above anatase, and hcp Co above bcc.", "The gap in r²SCAN is typically 20 to 30% too narrow, by our tests."], "caution": "The crystal's structure or ground state is in some doubt; see the notes after the results.", "values": {"surface_energy_J_per_m2": 0.29, "ionisation_energy_eV": 6.67, "electron_affinity_eV": 3.53, "ionisation_energy_hse06_eV": 7.07, "electron_affinity_hse06_eV": 3.21, "gap_at_face_eV": 3.14, "tensile_surface_stress_averaged_over_directions_N_per_m": 0.8, "outer_atoms_move_out_from_slab_middle_A": {"S": 0.07}}, "structure": {"cell": {"a": 6.023, "b": 10.508, "c": 10.562}, "sites": [["Sr", "4a", 0, 0, 0.25], ["Ga", "8l", 0.0012, 0.2629, 0], ["S", "8k", 0.25, 0.25, 0.1636], ["S", "8l", 0.2318, 0.9133, 0]], "relaxed_in": "r²SCAN", "starting_structure": "a calculated one from the Materials Project", "slab": {"atoms": 70, "thickness_A": 18.6, "surface_cell": {"a": 6.02, "b": 14.9, "gamma": 90.0}}}, "ground_state": {"method": "r²SCAN", "program": "dft", "energy_above_hull_meV_per_atom": 14, "magnetic_order": "none"}, "notes_on_the_results": {"notes": ["The remaining notes are on the crystal's structure and ground state.", "The crystal lies 14 meV per atom above another structure of this formula, one from the Materials Project in space group Fddd."]}, "run_times": {"this_property": ["The learned potential PET-OMat, first guess at the structure, which DFT may not use (14 atoms): 11 s on 4 vCPUs (AMD EPYC).", "The learned potential PET-OMat, screening and relaxations of candidate slabs, 3 runs (at most 128 atoms): from 91 s (1 face) to 6.8 min (12 faces) on 16 vCPUs (AMD EPYC), summing to 11 min.", "r²SCAN relaxation in a fixed cell, 6 runs (cell with vacuum): from 25 s (42 atoms, 6 k-points, 4 steps) to 50 s (84 atoms, 4 k-points, 6 steps) on 16 vCPUs (AMD EPYC), summing to 3.8 min.", "r²SCAN single point, 11 runs: from 10 s (14 atoms, 72 k-points) to 5.1 min (84 atoms, 27 k-points, cell with vacuum) on 16 vCPUs (AMD EPYC), summing to 12 min.", "r²SCAN single point, 4 runs: from 18 s (14 atoms, 56 k-points) to 39 s (56 atoms, 2 k-points, cell with vacuum) on 4 vCPUs (AMD EPYC), summing to 1.9 min.", "r²SCAN single point with band energies, 3 runs (cell with vacuum): from 63 s (84 atoms, 4 k-points, bands at 12 k-points) to 1.8 min (84 atoms, 8 k-points, bands at 11 k-points) on 16 vCPUs (AMD EPYC), summing to 4.0 min.", "r²SCAN single point with band energies, 2 runs (14 atoms, bands at 1 k-point): 8 s (18 k-points) and 9 s (24 k-points) on 4 vCPUs (Intel Xeon).", "HSE06 single point with band energies (14 atoms, 18 k-points, bands at 2 k-points): 12 s on 16 vCPUs (AMD EPYC).", "HSE06 single point, 3 runs (2 k-points, cell with vacuum): from 40 s (42 atoms) to 75 s (56 atoms) on 16 vCPUs (AMD EPYC), summing to 2.9 min.", "Together these used 9.1 vCPU-hours.", "These runs were for 4 cuts of its faces together."]}}